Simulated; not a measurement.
{"formula": "PrFe4P12", "space_group": "Im-3", "property": "relaxed structure and ground state", "method": {"name": "rev-vdW-DF2", "program": "VASP 6.6.1", "in_general": "The crystal is relaxed with density functional theory in VASP, a plane-wave PAW code, using rev-vdW-DF2, a nonlocal van der Waals functional, with spin. DFT starts from a learned potential's guess (PET-MAD or PET-OMat) where that lies near the starting structure, and from the starting structure too where the guess goes far. A few collinear magnetic orders are tried wherever a moment survives, and the relaxation keeps the starting symmetry unless such an order lowers it. All this is at 0 K, for perfectly ordered crystals, without zero-point energy, spin–orbit coupling or a Hubbard U. VASP gives the energies, forces and stresses, and our own optimiser moves the atoms and the cell, with the stress corrected for the finite cutoff.", "caveats": ["Holding 4f in the core can leave false steps in formation energy against La and Lu, which keep it in the valence. We haven't measured them in rev-vdW-DF2. A frozen 4f shell overstates the lanthanides' contraction. In our r²SCAN tests against measured cells, insulators' volumes were typically 2% too large with Pr or Nd and 1 to 2% too small with Dy to Tm, against 0.5% too large with Y, La or Lu.", "Our PAW files hold the 4f electrons of Pr in the core, as those of a trivalent ion, so its 4f moments and levels are left out unless a method treats that shell by name."]}, "notes": ["Pr is calculated as trivalent, with its 4f electrons held in the core, so their moment and levels are left out.", "Holding 4f in the core can leave false steps in formation energy against La and Lu, which keep it in the valence. We haven't measured them in rev-vdW-DF2. A frozen 4f shell overstates the lanthanides' contraction. In our r²SCAN tests against measured cells, insulators' volumes were typically 2% too large with Pr or Nd and 1 to 2% too small with Dy to Tm, against 0.5% too large with Y, La or Lu."], "values": {"volume_Å3_per_atom": 13.99, "density_g_per_cm3": 5.14, "formation_energy_eV_per_atom": -0.665, "band_gap_eV": 0.0, "magnetic_order_without_4f_moments": "none"}, "structure": {"cell": {"a": 7.806}, "sites": [["Pr", "2a", 0, 0, 0], ["Fe", "8c", 0.25, 0.25, 0.25], ["P", "24g", 0, 0.1521, 0.3526]], "relaxed_in": "rev-vdW-DF2", "starting_structure": "a measured one from the Crystallography Open Database", "before_relaxation": {"space_group": "Im-3", "cell": {"a": 7.813}, "sites": [["Pr", "2a", 0, 0, 0], ["Fe", "8c", 0.25, 0.25, 0.25], ["P", "24g", 0, 0.1508, 0.3521]]}}, "measured": ["Measured at an unlisted temperature: a = 7.813 Å (Journal of Alloys and Compounds 323, 516, 2001; COD 1526596). The relaxed volume is 0.3% smaller. In the measured cell, the relaxed fractional coordinates put every atom within 0.02 Å of its measured place."], "notes_on_the_results": {"notes": ["Relaxed PrFe₄P₁₂: space group Im-3, 17 atoms in the primitive cell, 13.99 Å³ per atom, 5.14 g/cm³", "Neighbours: Pr has 12 P at 3.00 Å and 8 Fe at 3.38 Å [distorted PrP₁₂ icosahedron]. Fe has 6 P at 2.24 Å and 2 Pr at 3.38 Å [FeP₆ octahedron, angles 82 to 98°]. P has 2 Fe at 2.24 Å, 2 P at 2.30 and 2.37 Å and 1 Pr at 3.00 Å. The shortest Fe–Fe distance is 3.90 Å.", "Formation energy: −0.665 eV per atom, from double hcp Pr (space group P6_3/mmc), ferromagnetic bcc Fe (space group Im-3m) and black P (space group Cmce; measured enthalpies start from red P or else from white P, which lies higher).", "Magnetism: no moments. No lower state came from starting with parallel or opposed spins. Pr's 4f moment is left out, since its 4f electrons are held in the core.", "Band gap (rev-vdW-DF2): none, so it is a metal. The density of states at the Fermi level, averaged over about 0.1 eV, is 0.40 per eV per atom."]}, "run_times": {"this_calculation": ["VASP, rev-vdW-DF2 single point, 10 runs: from 36 s (17 atoms, 5×5×5 k-mesh, light settings) to 6.5 min (34 atoms, 54 k-points, spin-polarised, light settings) on 32 vCPUs, summing to 26 min.", "The learned potential PET-OMat, finite-difference Hessian to precondition DFT's relaxation (17 atoms): 12 s on 4 vCPUs (AMD EPYC).", "VASP, rev-vdW-DF2 relaxation (17 atoms, 5×5×5 k-mesh, 3 steps): 2.2 min on 32 vCPUs (AMD EPYC).", "VASP, rev-vdW-DF2 single point with band energies (17 atoms, 6×6×6 k-mesh, bands at 35 k-points): 2.5 min on 32 vCPUs (Intel Xeon).", "Together these used 16 vCPU-hours."]}}